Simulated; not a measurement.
{"formula": "CsTl2VSe4", "space_group": "I-42m", "property": "spin–orbit splittings at the band edges", "method": {"name": "r²SCAN with spin–orbit coupling", "program": "dft", "known_error": "In our tests on 11 semiconductors with no atom heavier than tellurium, r²SCAN's split-off energies were typically 5% under the measured ones (in Carrier and Wei, arXiv:cond-mat/0403409), while its gaps are usually too narrow, and its spin splittings have had only one test against measurement (Sakano et al., arXiv:1205.3005)."}, "notes": ["The bands, and so the gap, were made self-consistent with spin–orbit coupling, with no atom moved.", "Coordinates of k are in the reciprocal axes of the conventional cell.", "The remaining notes are on the crystal's structure and ground state.", "The gap in r²SCAN+rVV10 is typically 20 to 30% too narrow, by our tests."], "structure": {"cell": {"a": 7.745, "c": 8.463}, "sites": [["Cs", "2a", 0, 0, 0], ["Tl", "4c", 0, 0.5, 0], ["V", "2b", 0, 0, 0.5], ["Se", "8i", 0.174, 0.174, 0.3514]], "relaxed_in": "r²SCAN+rVV10", "starting_structure": "a calculated one from the Open Quantum Materials Database"}, "values": {"r²SCAN_gap_without_the_coupling_eV": 1.88, "r²SCAN_gap_with_the_coupling_eV": 1.84, "valence_top_at": "near k = (0.49, 0.48, 0)", "conduction_bottom_at": "near k = (0.49, 0.48, 0)", "valence_spin_splitting_meV": 10, "valence_spin_splitting_coefficient_α_eV_Å": 0.35, "conduction_spin_splitting_meV": 3, "conduction_spin_splitting_coefficient_α_eV_Å": 0.08}, "ground_state": {"method": "r²SCAN+rVV10", "program": "dft", "energy_above_hull_meV_per_atom": 15, "magnetic_order": "none"}, "notes_on_the_results": {"notes": ["Without the coupling, neither edge is a threefold level that lies clear of the other bands, so no split-off energy is given.", "Spins at the valence edge: the band's two branches lie 9.9 meV apart. The edge lies 0.016 Å⁻¹ from the zone-boundary point k = (0.5, 0.5, 0), where time reversal makes them meet, and 2.7 meV higher than the band there. Near that point they part by 2αk, with a linear coefficient α of 0.35 eV Å along [1 1 0] and next to nothing across it. The spins keep mostly to one axis, along [1 −1 0]. Their component along it makes up 99% of their squared length, with each direction of k weighted by its splitting squared. The points that are equivalent to it, or nearly, have other axes, and over them all the share is 50%. Rashba's pattern makes up 41% of the spins' squared length, with the same weights.", "Spins at the conduction edge: the band's two branches lie 2.5 meV apart. The edge lies 0.016 Å⁻¹ from the zone-boundary point k = (0.5, 0.5, 0), where time reversal makes them meet, and under 1 meV lower than the band there. Near that point they part by 2αk, with a linear coefficient α of 0.08 eV Å across [0 0 1] and next to nothing along it. The spins turn the opposite way to k as k goes round the point, in Dresselhaus's pattern. Their component along any one axis makes up at most 55% of their squared length, with each direction of k weighted by its splitting squared. The points that are equivalent to it, or nearly, have other axes, and over them all the share is 50%. Rashba's pattern makes up 0% of the spins' squared length, with the same weights."]}, "run_times": {"this_property": ["r²SCAN single point, 2 runs (8 atoms): 15 s (45 k-points) and 15 s (192 k-points) on 4 vCPUs (Intel Xeon).", "r²SCAN single point with band energies, 2 runs (8 atoms, 45 k-points): 7 s (bands at 4 k-points) and 26 s (bands at 37 k-points) on 4 vCPUs (Intel Xeon).", "r²SCAN+SOC single point with band energies (8 atoms, 45 k-points, with a search for the band edges over many further k-points): 48 s on 16 vCPUs (Intel Xeon).", "Together these used 17 vCPU-minutes."]}}